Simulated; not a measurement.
{"formula": "SrB4S7", "space_group": "Pmn2_1", "property": "refractive index and optical absorption", "method": {"name": "r²SCAN by independent particles, moved to HSE06's gap, without excitons, local fields, phonons or spin–orbit coupling", "program": "dft", "known_error": "In our tests on 54 crystals with direct gaps over 1.2 eV, it missed the refractive index measured below the gap by 3% on average, while Abbe numbers were about a quarter too high, and absorption near the edge was often only half the measured."}, "notes": ["The onsets share the error of HSE06's gap. In our tests on 150 semiconductors to which it gave 1 to 4 eV, HSE06 missed the measured gap by 0.3 eV on average, and was up to about 1 eV too narrow in ionic ones.", "The remaining notes are on the crystal's structure and ground state.", "The gap in r²SCAN is typically 20 to 30% too narrow, by our tests."], "structure": {"cell": {"a": 13.227, "b": 5.511, "c": 5.321}, "sites": [["Sr", "2a", 0, 0.1918, 0], ["B", "4b", 0.1232, 0.6716, 0.4073], ["B", "4b", 0.248, 0.1755, 0.4263], ["S", "2a", 0, 0.8172, 0.5263], ["S", "4b", 0.1252, 0.337, 0.5013], ["S", "4b", 0.1259, 0.7137, 0.0487], ["S", "4b", 0.2392, 0.8418, 0.549]], "relaxed_in": "r²SCAN", "starting_structure": "a calculated one from the Alexandria database"}, "values": {"refractive_index_at_long_wavelengths": 2.42, "electronic_permittivity": 5.87, "refractive_index_at_589_nm": 2.51, "refractive_index_at_589_nm_by_polarisation": {"along a": 2.53, "along b": 2.49, "along c": 2.53}, "birefringence_at_long_wavelengths": 0.033, "birefringence_at_589_nm": 0.039, "abbe_number": 22, "onset_of_direct_absorption_at_1_per_μm_eV": 4.12, "onset_above_band_gap_eV": 0.25, "onset_of_direct_absorption_at_10_per_μm_eV": 4.38, "direct_absorption_at_589_nm_per_μm": 0, "efficiency_of_an_ideal_solar_cell_0.5_μm_thick_by_direct_absorption_percent": 0.0}, "ground_state": {"method": "r²SCAN", "program": "dft", "energy_above_hull_meV_per_atom": 15, "magnetic_order": "none"}, "notes_on_the_results": {"notes": ["Every transition is moved up by 0.64 eV, which makes the least direct gap 3.87 eV, as in HSE06. That is also its band gap.", "The transition across r²SCAN's least direct gap, at Γ, is weak: its Kane energy 2|p|²/m is 0.03 eV, as a mean over polarisations (0.00 along a, 0.00 along b and 0.10 along c). The first transition at that point whose mean Kane energy is 1 eV or more lies 0.55 eV higher.", "The polarisations' onsets lie close together: their spread, from where one reaches 1 per μm to where all do, is 0.04 eV.", "Up to 11 eV, the mean ε₂, smoothed, has a peak of 11 at 7.4 eV."]}, "run_times": {"this_property": ["HSE06 single point with band energies (24 atoms, 18 k-points, bands at 10 k-points): 40 s on 16 vCPUs (AMD EPYC).", "r²SCAN single point with independent-particle optics, 2 runs (24 atoms, 48 k-points): 37 s (1 k-point for the optics, 50 empty bands) and 8.0 min (90 empty bands) on 4 vCPUs (AMD EPYC).", "Together these used 45 vCPU-minutes."]}}